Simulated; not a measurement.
{"formula": "ZnBeTe2", "space_group": "Pmn2_1", "property": "point defect", "of": {"defect": "N on Te's site", "site": ["Te", "2a", 0, 0.4316, 0.8623]}, "method": {"name": "HSE06 supercell at one k-point, with the atoms held where r²SCAN+rVV10 left them after a search in PBEsol, and corrected for its size", "program": "VASP 6.6.1, with our DFT code for the band gap and the permittivities, and pydefect 0.10.1 for the correction"}, "notes": ["Only the nearest neighbours are listed, so longer bonds may be left out.", "The remaining notes are on the crystal's structure and ground state.", "The gap in r²SCAN+rVV10 is typically 20 to 30% too narrow, by our tests.", "With spin–orbit coupling a gap in r²SCAN+rVV10 is usually too narrow, so it needn't be nearer the real one than the gap without."], "caution": "Some of these results are doubtful; see the notes after them.", "values": {"host_band_gap_eV": 2.57, "stable_charges": [0, -1], "transition_levels": [{"charges": "0/-1", "above_valence_band_eV": 0.06, "below_conduction_band_eV": 2.51, "kind": "shallow acceptor"}]}, "structure": {"cell": {"a": 4.121, "b": 7.19, "c": 6.796}, "sites": [["Zn", "2a", 0, 0.0901, 0], ["Be", "2a", 0, 0.4222, 0.4972], ["Te", "2a", 0, 0.1013, 0.3837], ["Te", "2a", 0, 0.4316, 0.8623]], "relaxed_in": "r²SCAN+rVV10", "starting_structure": "a calculated one from the Alexandria database"}, "ground_state": {"method": "r²SCAN+rVV10", "program": "our DFT code", "energy_above_hull_meV_per_atom": 24, "magnetic_order": "none"}, "notes_on_the_results": {"notes": ["Charges from +1 to −1 were calculated, in a supercell of 48 atoms whose images lie 9.9 Å apart. There, at one mean-value k-point, away from Γ, VASP relaxed nine defect structures with PBEsol, and then, with r²SCAN+rVV10, the best at each charge that the defect held. A relaxation stops, often at its first step in the second functional, once it is predicted to gain under 4 meV more in the first or 8 meV in the second, and that gain is counted. One that runs out of steps may have up to 50 meV left. The size correction (after Kumagai and Oba) uses a static permittivity of 9.0 to 9.3 by axis. Of two sites it is on the one that is lowest at a charge of −1, by 0.06 eV in PBEsol. Its other charges were started only there, and on another site its levels may differ.", "VASP then ran HSE06 on two of the defect's structures and on the perfect cell, with the atoms held. Those are the states that were stable in r²SCAN or might become so, and the hybrid hasn't tested any other charge. The valence-band top is the perfect cell's highest level, moved by r²SCAN's step from its k-point to the true top, and the gap of 2.6 eV is HSE06's by our DFT code. These values leave out spin–orbit coupling, which narrows the ground state's gap by 0.25 eV.", "As the Fermi level rises through the gap, the defect's charge goes from 0 to −1. (0/−1) is shallow: no deeper state of its hole was found, and a hydrogen-like model with a calculated band mass of 0.4 free-electron masses binds it by roughly 0.064 eV. No positive state was found to be stable in the gap.", "Counting from the valence-band top, the study from r²SCAN+rVV10's energies, in the same gap, has (0/−1) shallow, about 0.064 eV from the valence-band top by a hydrogen-like model.", "At a charge of −1, it has 3 Be at 1.69 Å and 1 Zn at 2.08 Å, where Te had 3 Be at 2.49 Å and 1 Zn at 2.63 Å, and 3 Be atoms have moved 0.8 Å towards the defect's site.", "In HSE06 some of the charge is in a band at a charge of 0, so that state is left out.", "These further numbers aren't settled. A state at a charge of 0 isn't counted, since some of the charge is in a band. If it is counted, then by HSE06's own states, at 0 and −1, (0/−1) lies 0.04 eV inside the valence band. The energy of so spread a hole depends on the cell. At its one k-point, the perfect crystal's highest filled level lies 0.42 eV below the valence-band top, and the hole gains up to 0.11 eV by exchange with itself.", "A shallow level's depth isn't the hybrid's own, since the model takes its mass and permittivity from the study in r²SCAN. HSE06 often makes so wide a gap too narrow, by a few tenths of an eV or, in the widest, by over 2 eV, so levels may lie further from one edge or both than is given, and one just inside the true gap may be missed."], "on_the_method": {"known_error": "Only two deep acceptors' levels were checked, which were 0.06 and 0.13 eV deeper than measured."}}, "run_times": {"this_property": ["Our DFT code, r²SCAN single point, 2 runs (8 atoms): 4 s (54 k-points) and 10 s (180 k-points) on 4 vCPUs (AMD EPYC).", "Our DFT code, r²SCAN single point with band energies, 4 runs (8 atoms, 54 k-points): from 6 s (bands at 7 k-points) to 14 s (bands at 78 k-points) on 4 vCPUs (AMD EPYC), summing to 34 s.", "Our DFT code, HSE06 single point with band energies (8 atoms, 54 k-points, bands at 3 k-points): 48 s on 16 vCPUs (AMD EPYC).", "Our DFT code, r²SCAN single point with band energies (8 atoms, 108 k-points, bands at 4 k-points): 16 s on 4 vCPUs (AMD EPYC).", "Our DFT code, r²SCAN DFPT Γ-point phonons, permittivity and Born charges with their ground state (8 atoms, 72 k-points, further k-points of its own for the field's response): 38 s on 16 vCPUs (AMD EPYC).", "pydefect, finite-size charge corrections, 9 runs: 2 s each on 4 vCPUs, summing to 18 s.", "Its runs, timed or not, include those on the perfect crystal, and the semilocal search for the defect's structures."]}}